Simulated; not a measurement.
{"formula": "Zr4IrCu", "space_group": "P4/mmm", "property": "Bader charges", "method": {"name": "r²SCAN, with Bader's analysis of the density", "program": "our DFT code", "known_error": "In our tests on over 100 crystals, our DFT code's and VASP's mean charges of an element differed by 0.01 e in the median, and by about 0.3 e at most, in perchlorates, where our DFT code's match a calculation with all the electrons."}, "notes": ["Sites are numbered by element in the order of the structure's list, and are given only where an element's atoms differ by 0.05 e or more.", "A Bader charge is not an oxidation state: in a salt it's usually smaller, and in an alloy it also counts how the atoms share the space.", "Our own script averages the atoms' charges, and gives any maximum of the density on a bond between two like atoms of a non-metal or metalloid to those atoms.", "Electrons between the atoms, as in an electride, count as an atom's unless the density has a maximum there.", "The values leave out spin–orbit coupling."], "caution": "The crystal's structure or ground state is in some doubt; see the notes after the results.", "values": {"mean_charges_e": {"Zr": 0.85, "Ir": -1.93, "Cu": -1.21}, "charges_of_unlike_sites_e": {"Zr1": 0.59, "Zr2": 1.1}, "mean_basin_volumes_Å3": {"Zr": 17.7, "Ir": 24.7, "Cu": 20.1}, "electrons_outside_the_atoms_per_formula_unit": 0.26}, "structure": {"cell": {"a": 3.277, "c": 10.879}, "sites": [["Zr", "2g", 0, 0, 0.3434], ["Zr", "2h", 0.5, 0.5, 0.1515], ["Ir", "1a", 0, 0, 0], ["Cu", "1d", 0.5, 0.5, 0.5]], "relaxed_in": "r²SCAN", "starting_structure": "a guess, made by putting other elements into a structure that a learned potential had relaxed, and scaling its cell"}, "ground_state": {"method": "r²SCAN", "program": "our DFT code", "energy_above_hull_meV_per_atom": 68, "magnetic_order": "ferromagnetic", "kind_of_order_is_decided_in_this_method": false}, "notes_on_the_results": {"notes": ["The density has maxima away from the nuclei, whose 0.26 electrons per formula unit belong to no atom.", "The remaining notes are on the crystal's structure and ground state.", "Another structure of this formula, one from Alexandria in space group I422, lies 48 meV per atom below the crystal.", "The magnetic order is undecided, since the lowest states are too close to rank with confidence. DFT often gives a metal weak moments that the real one lacks, so this one's may not be real."]}, "run_times": {"this_property": ["Our DFT code, r²SCAN single point with Bader charges (6 atoms, 726 k-points, spin-polarised): 65 s on 4 vCPUs (AMD EPYC)."]}}